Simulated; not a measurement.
{"formula": "Rb2VS3", "space_group": "Cmcm", "property": "orbital make-up of the electronic states", "method": {"name": "r²SCAN+rVV10, with Löwdin's projections of the states", "program": "our DFT code", "known_error": "In our tests on 61 crystals, our DFT code and VASP agreed within 0.05 eV on a centre and 1 point on a share nine times in ten, but another choice of orbitals often changes a share by 10 to 60% of itself, and typically moves a centre by 0.1 eV, or by 0.3 for an early metal's d and 0.7 for a metal's p."}, "notes": ["Our DFT code projects the states on free atoms' orbitals, made orthogonal by Löwdin's method, and our own script averages over energy, so counts and shares are approximate.", "A shell's centre is the mean energy of the middle 80% of its filled states, over all its element's atoms, and its marks are the means around their 10% and 90% points. Its count includes its share of the bonds, so a formally empty shell has one too.", "Energies are from the valence-band top, and states are counted down to −17 eV. A shell may have gaps between its marks, so its centre is a mean and needn't be a level. Weight in a distant band can pull a mark far out, and the centre too.", "The shares of the highest filled and the lowest empty state are means over any states that are degenerate with them. Those within 0.3 eV can differ, since a flatter band nearby can outweigh that state.", "The rest of the states lies in shells that aren't named, such as most elements' outer s, or in no orbital, as between the atoms. Most metals' empty p shells aren't projected on, so their neighbours' counts and shares take in part of that weight.", "These states are calculated without spin–orbit coupling, which would split Rb 4p.", "The remaining notes are on the crystal's structure and ground state.", "Without a U, the gap in r²SCAN+rVV10 of a compound with moments on an open d shell can be several times too narrow.", "r²SCAN+rVV10 can choose the wrong magnetic order, or give one to a crystal that really has none."], "caution": "The crystal's structure or ground state is in some doubt; see the notes after the results.", "structure": {"cell": {"a": 11.677, "b": 8.681, "c": 6.443}, "sites": [["Rb", "8g", 0.157, 0.1673, 0.25], ["V", "4c", 0, 0.5878, 0.25], ["S", "4c", 0, 0.837, 0.25], ["S", "8e", 0.3691, 0, 0]], "relaxed_in": "r²SCAN+rVV10", "starting_structure": "a calculated one from the Alexandria database"}, "values": {"filled_shells": {"Rb 4p": {"electrons_per_atom": 6.0, "centre_eV": -11.11, "lower_mark_eV": -11.6, "upper_mark_eV": -10.9}, "V 3d": {"electrons_per_atom": 3.7, "centre_eV": -2.27, "lower_mark_eV": null, "upper_mark_eV": 0.0}, "S 3p": {"electrons_per_atom": 4.9, "centre_eV": -2.51, "lower_mark_eV": -3.9, "upper_mark_eV": -1.1}}, "shares_within_0.3_eV_of_the_valence_band_top_percent": {"V 3d": 84, "S 3p": 14, "the rest": 3}, "shares_within_0.3_eV_of_the_conduction_band_bottom_percent": {"V 3d": 63, "S 3p": 27, "the rest": 11}, "shares_of_the_highest_filled_state_percent": {"V 3d": 84, "S 3p": 15, "the rest": 2}, "shares_of_the_lowest_empty_state_percent": {"V 3d": 66, "S 3p": 19, "the rest": 15}, "other_spins_edge_below_the_valence_band_top_eV": 0.5, "other_spins_edge_above_the_conduction_band_bottom_eV": 0.4, "top_and_bottom_have_opposite_spins": false}, "ground_state": {"method": "r²SCAN+rVV10", "program": "our DFT code", "energy_above_hull_meV_per_atom": 27, "magnetic_order": "ferromagnetic", "kind_of_order_is_decided_in_this_method": false}, "notes_on_the_results": {"notes": ["Part of V 3d lies far down, among the s bands, which pull its lower mark down to −5.5 eV, so that isn't given as a value.", "The highest energy at which Rb 4p holds most of the states is −10.63 eV, and the next band begins 5.75 eV above that.", "The remaining notes are on the crystal's structure and ground state.", "Another structure of this formula, one built by analogy with a form of Rb₂VSe₃, in space group P-1, lies 24 meV per atom below the crystal.", "The magnetic order is undecided, since the lowest states are too close to rank with confidence."]}, "run_times": {"this_property": ["Our DFT code, r²SCAN+rVV10 single point with density of states (12 atoms, 5×5×5 k-mesh, 576-point k-mesh for the density of states, spin-polarised): 1.9 min on 16 vCPUs (Intel Xeon)."]}}